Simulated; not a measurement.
{"formula": "Rb2UI4Br2", "space_group": "C2/m", "property": "effective masses", "method": {"name": "r²SCAN+U without spin–orbit coupling or phonons, as the bare bands' conductivity masses, averaged over each edge's carriers at 300 K", "program": "The DFT code and BoltzTraP2 26.3.1"}, "notes": ["A carrier's mass is the harmonic mean over directions.", "The distance to the next band is the least at one k-point, among the states within 0.1 eV of the edge.", "The masses are averaged over magnetic domains.", "The moments are held in their order, which a real crystal may have lost at 300 K. Another order, even of nearly the same energy, can halve or double a heavy mass.", "Values are capped at 50 mₑ. A heavier mass is only rough, and the interpolation's noise can make it far too light.", "These masses can depend strongly on the U, and with the same U two codes differed by a quarter in one of our tests. Real carriers in such a crystal may hop as small polarons, which are left out.", "In reality an actinide's 5f bands are much changed by spin–orbit coupling and by correlation, which are left out, so the figures for any edge that is made of them are only a rough guide.", "The remaining notes are on the crystal's structure and ground state.", "The ground state's moments on uranium are the spins alone, without the orbital moments that spin–orbit coupling brings. The real moments on uranium, and their order, may be quite different, or they may vanish.", "In our tests on UO₂, CeO₂ and CeF₃, the gap in r²SCAN+U was about 1 to 3 eV too narrow (against the measured gaps in Chen and Kaltsoyannis, J. Phys. Chem. C 126, 11426, 2022; Lukens et al., Chemical Science, 2023; and Itoh et al., Journal of Luminescence, 2009).", "With spin–orbit coupling a gap in r²SCAN+U is usually too narrow, so it needn't be nearer the real one than the gap without.", "r²SCAN+U can choose the wrong magnetic order, or give one to a crystal that really has none."], "caution": "Some of these results are doubtful; see the notes after them.", "structure": {"cell": {"a": 13.623, "b": 8.426, "c": 6.871, "beta": 98.64}, "sites": [["Rb", "4i", 0.3417, 0, 0.7281], ["U", "2a", 0, 0, 0], ["I", "8j", 0.1017, 0.2558, 0.7907], ["Br", "4i", 0.156, 0, 0.3036]], "relaxed_in": "r²SCAN+U (U = 1 eV on uranium)", "starting_structure": "a calculated one from the Alexandria database"}, "values": {"electron_mass_mₑ": 21, "electron_masses_by_direction_mₑ": {"at 2° from a": 10, "along b": 26, "at 2° from the normal to the ab plane": "over 50"}, "electron_density_of_states_mass_mₑ": 9.7, "effective_density_of_conduction_states_at_300_K_per_cm3": 7.6e+20, "distance_to_the_next_conduction_band_of_its_spin_eV": 0.02, "hole_mass_mₑ": 4.6, "hole_masses_by_direction_mₑ": {"at 9° from [101]": 3.8, "at 28° from [10−1]": 4.7, "along b": 5.6}, "hole_density_of_states_mass_mₑ": 3.2, "effective_density_of_valence_states_at_300_K_per_cm3": 1.5e+20, "distance_to_the_next_valence_band_of_its_spin_eV": 0.04}, "ground_state": {"method": "r²SCAN+U", "program": "dft", "energy_above_hull_meV_per_atom": 19, "magnetic_order": "antiferromagnetic", "kind_of_order_is_decided_in_this_method": false}, "notes_on_the_results": {"notes": ["Electrons: 10.5 mₑ at 2° from a, 26.1 along b and 87 at 2° from the normal to the ab plane, with a harmonic mean of 20.6. Their density-of-states mass, with all bands and valleys, is 9.68 mₑ. At the edge's own wavevector, the next band of its spin lies 0.06 eV higher. Among the states within 0.1 eV of the edge, that vertical distance falls to about 0.02 eV.", "HSE06 puts a band edge in another valley, so the masses may differ from these.", "The magnetic cell is twice as large as the crystal's primitive cell. That folds the bands, so the next band can be the same one, brought from another wavevector.", "The remaining notes are on the crystal's structure and ground state.", "The magnetic order is undecided, since the lowest states are too close to rank with confidence.", "The gap depends on the order: in r²SCAN+U and on the same k-points, another state, with a net moment of 2.0 μB per formula unit, has a gap that is 0.12 eV narrower."], "on_the_method": {"known_error": "We have no test on magnets or on bands as narrow as its electrons' and holes', whose masses depend strongly on the functional and the U, and whose real carriers often hop as small polarons."}}, "run_times": {"this_property": ["r²SCAN+U single point with band energies, 5 runs (18 atoms, 72 k-points, spin-polarised): from 51 s (bands at 7 k-points) to 7.5 min (bands at 320 k-points) on 16 vCPUs, summing to 23 min.", "BoltzTraP2, band interpolation and Boltzmann transport (18 atoms, 16 bands, 288 irreducible k-points): 3 s on 4 vCPUs (AMD EPYC).", "Together these used 6.0 vCPU-hours."]}}